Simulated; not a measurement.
{"subject": "Diffusion of one Ru adatom on Cu(111) with Mg in a quarter of its top layer", "series": ["Adatoms on Cu(111) with Mg in a quarter of its top layer, in which the adatom changes", "Ru adatoms on Cu(111), with a solute in a quarter of its top layer, in which the solute changes"], "substrate": "The cell has Cu₆₀Mg₄ and one adatom, in 10.07 × 10.07 Å at 60°, and is 21.7 Å high. It was cut from the fcc crystal (a = 3.561 Å in r²SCAN+rVV10), with close-packed rows along x, and its lowest 32 atoms are held. The added element's arrangement is a chosen model, p(2×2), and wasn't compared with others, such as mixed, clustered or misfitted ones. The clean slab was relaxed in each semilocal method, also from one random shake, which found nothing lower by over 0.02 eV. No other reconstruction was tried, whatever the real face does.", "method": {"r²SCAN+rVV10": "Plane-wave PAW in our DFT code, with a cutoff of 450 eV (the middle of a smooth one), 3 × 3 k-points centred on Γ, Gaussian smearing of 0.15 eV extrapolated to zero, and a dipole correction. Spin is collinear, with a free moment. Each site and saddle is converged to 0.03 eV/Å on DFT's own forces, and each saddle's DFT curvature along its path is negative or nearly zero, unless a doubt says otherwise. Forces had an SCF tolerance of 1e-6 eV an atom, which is looser than the default. Each energy had the default, and the program's search for lower electronic states.", "PBEsol": "Converged in the same way at its own lattice constant (+0.1%), with a cutoff of 420 eV. Its points began at r²SCAN+rVV10's, and it had no search of its own for other sites or paths.", "RPBE": "Converged in the same way at its own lattice constant (+3.2%), with a cutoff of 420 eV. Its points began at r²SCAN+rVV10's, and it had no search of its own for other sites or paths.", "search": "The learned potential PET-MAD-S v1.6.0, corrected to this case's 30 r²SCAN+rVV10 points, proposed the structures. From 10 unlike places it found 2 sites and traced 1 path between sites, and 5 exchanges with one surface atom, of which DFT followed the lowest if it came within about 0.6 eV of the hops. Every energy here is DFT's, but which sites a saddle joins, and the stability of each point in other directions, rest on that corrected potential.", "left_out": "The energies have no zero-point or thermal part, and no spin–orbit coupling. The cell is neutral, and the surface has no defects but those named."}, "known_errors": ["No measurement on a strained, capped, alloyed or partly covered metal was compared. Against 87 measured barriers on flat faces, mostly of metals, r²SCAN+rVV10's median error is 26% (0.08 eV), more often too high than too low, which misses our mark of 20%. Between cases that share an adatom or a substrate and differ by over 0.1 eV, it has the right order in 169 of 186 pairs, with a mean error of 47% of the mean difference. The measurements have errors too, and those of different laboratories sometimes differ severalfold. On the 67 that all three have, the median errors are 25% in r²SCAN+rVV10, 26% in PBEsol and 19% in RPBE.", "Against 26 measured adsorption energies of metal atoms, nearly all on metals, r²SCAN+rVV10's median error is 26% (0.53 eV; always guessing the measured median gives 15%), and it binds too strongly in 21. That misses our mark of 10%.", "A harder search from other starts, begun on another potential, was made for 24 random cases of this sort. It changed none of 31 barriers by over 0.03 eV, and 2 more had a value in only one of the searches. Rearranged structures are only met by chance, and it met one over 0.1 eV below the usual search's lowest in 1 of those cases. In one its lowest site was 1.6 eV (20%) higher.", "In 15 random cases on flat metals, two more layers with a finer k-mesh and more vacuum changed barriers by a mean of 0.01 eV (2% of their mean size) and at most 0.03 eV, and adsorption energies by a mean of 0.04 eV (1% or less of their mean size) and at most 0.14 eV. In 1 case the larger cell gave no barrier. In one more the two cells' lowest sites were unlike structures, 2.8 eV apart.", "In 11 random cases on flat metals, a wider cell changed barriers by a mean of 0.01 eV (3% of their mean size) and at most 0.07 eV, and adsorption energies by a mean of 0.04 eV (1% of their mean size) and at most 0.11 eV. In one more the two cells' lowest sites were unlike structures, 1.1 eV apart."], "meanings": "An adsorption energy is from the clean slab and the free atom, and is negative where the atom binds. A barrier for hopping is the highest saddle on the lowest route that was found from the adatom's lowest site to a copy of it, less that site's energy. A structure counts as rearranged, and not as a site, if an atom of the slab has left its place, or if the adatom lies over 2 Å below where it would touch the slab from above (by covalent radii). In an exchange the adatom takes a surface atom's place, and that atom becomes the adatom. Its barrier also counts from the lowest site.", "energies_eV": {"barrier for hopping, in the easiest direction": {"r²SCAN+rVV10": 0.794, "PBEsol": 0.875, "RPBE": 0.709}, "barrier for exchange with a surface atom": {"r²SCAN+rVV10": 0.877, "PBEsol": 0.89, "RPBE": 0.621}, "adsorption energy": {"r²SCAN+rVV10": -4.051, "PBEsol": -4.876, "RPBE": -3.581}, "energy after an exchange, from the adatom's lowest site": {"r²SCAN+rVV10": -1.087}}, "agreement_between_methods": ["The barrier for hopping spans 0.166 eV among these 3 methods, or 21% of their mean size.", "The adsorption energy spans 1.295 eV among these 3 methods, or 31% of their mean size.", "Of the easiest hop and exchange, the easiest hop is lower in r²SCAN+rVV10, while exchange is lower in RPBE, while the two lie within 0.02 eV in PBEsol.", "They agree on the sign of each energy that more than one of them gives."], "second_code": "A repeat in VASP gives no value, as it seems to have ended in another electronic state, with a force of 0.53 eV/Å on a free atom.", "rates_per_second": {"about": "At 25, 100, 250 and 400 °C, for crossing one copy of that saddle from the site that its barrier counts from, by transition-state theory with no tunnelling or recrossing. Every method takes r²SCAN+rVV10's prefactors, which treat the adatom alone, on a held slab, as a quantum harmonic oscillator. The prefactors haven't been checked against measurements, and an error of 0.1 eV in a barrier changes a rate 49-fold at 25 °C and 5.6-fold at 400 °C.", "hopping, in the easiest direction": {"prefactor": "3.3e12, 3.3e12, 3.3e12, 3.3e12 (from vibrations of 2.9, 2.9 and 5.3 THz at the site, and 2.6 and 5.3 THz across the saddle)", "r²SCAN+rVV10": "1.2e-1, 6.2e1, 7.3e4, 3.7e6", "PBEsol": "5.3e-3, 5.0e0, 1.2e4, 9.2e5", "RPBE": "3.4e0, 8.7e2, 4.8e5, 1.6e7", "fastest_over_slowest": "6.4e2, 1.7e2, 40, 17"}, "exchange with a surface atom": {"prefactor": "3.3e12, 3.3e12, 3.3e12, 3.3e12 (assumed to be that for hopping in the easiest direction, so these rates may be tenfold off or more)", "r²SCAN+rVV10": "4.9e-3, 4.7e0, 1.2e4, 8.9e5", "PBEsol": "3.0e-3, 3.1e0, 8.7e3, 7.1e5", "RPBE": "1.0e2, 1.3e4, 3.4e6, 7.3e7", "fastest_over_slowest": "3.5e4, 4.3e3, 3.9e2, 1.0e2"}}, "routes_in_r²SCAN+rVV10": {"barrier for hopping, in the easiest direction": "Routes of this height span the whole plane. On the corrected potential one of them has 2 moves, of 2.9 and 2.9 Å, and advances by (5.0, 0.0) Å.", "barrier for exchange with a surface atom": "On the corrected potential the Cu atom that is pushed out ends 2.9 Å from where the adatom was."}, "sites_and_saddles_in_r²SCAN+rVV10": {"lowest site": {"place": "an fcc hollow (above no atom of the second layer)", "nearest_neighbours_A": "3 Cu at 2.42", "height_over_the_clean_slab's_outermost_atom_A": 1.17, "most_displaced_atom_of_the_slab": "Mg, by 0.17 Å", "adatom's_Bader_charge_e": -0.66, "adatom's_Hirshfeld_moment_muB": 1.94, "cell's_moment_muB": 1.74, "change_in_the_work_function_eV": -0.12, "atoms_around_the_adatom_A": "Ru 0.00 0.00 0.00; Cu 1.32 -0.76 -1.88; Cu -1.32 -0.76 -1.88; Cu 0.00 1.53 -1.88; Mg 2.47 1.43 -1.00; Mg 0.00 -2.85 -1.00; Mg -2.47 1.43 -1.01; Cu 0.00 -1.46 -3.85; Cu 1.27 0.73 -3.85; Cu -1.27 0.73 -3.85"}, "saddle of the hop": {"energy_over_the_lowest_site_eV": 0.794, "place": "0.2 Å from the site atop an atom", "nearest_neighbours_A": "1 Cu at 2.28, 1 Mg at 2.68", "height_over_the_clean_slab's_outermost_atom_A": 1.27, "most_displaced_atom_of_the_slab": "Cu, by 0.30 Å", "adatom's_Bader_charge_e": -0.59, "adatom's_Hirshfeld_moment_muB": 2.05, "cell's_moment_muB": 1.92, "change_in_the_work_function_eV": -0.11, "adatom's_rough_share_of_the_motion_along_the_path": 0.92, "atoms_around_the_adatom_A": "Ru 0.00 0.00 0.00; Cu 0.13 0.22 -2.27; Mg -1.20 -2.11 -1.13; Mg 1.33 2.29 -1.05; Cu -2.33 0.12 -1.83; Cu 1.30 -1.95 -1.83; Cu 2.60 0.16 -1.90; Cu -1.14 2.35 -1.91"}, "saddle of the exchange": {"energy_over_the_lowest_site_eV": 0.877, "nearest_neighbours_A": "1 Cu at 2.39, 2 Cu at 2.42, 2 Mg at 2.66", "height_over_the_clean_slab's_outermost_atom_A": 0.68, "most_displaced_atom_of_the_slab": "Cu, by 2.35 Å, with its neighbours 2 Cu at 2.33, 1 Ru at 2.39 Å", "adatom's_Bader_charge_e": -0.69, "adatom's_Hirshfeld_moment_muB": 1.78, "cell's_moment_muB": 1.83, "change_in_the_work_function_eV": 0.15, "adatom's_rough_share_of_the_motion_along_the_path": 0.7, "atoms_around_the_adatom_A": "Ru 0.00 0.00 0.00; Cu -2.04 -1.18 0.41; Cu 0.59 1.87 -1.42; Cu 1.91 -0.43 -1.42; Mg 0.46 -2.52 -0.74; Mg -1.95 1.66 -0.75; Cu 0.52 -1.14 -3.32; Cu -0.73 1.02 -3.32; Mg 3.04 1.75 -0.61; Cu -2.03 -2.64 -1.40; Cu -3.30 -0.44 -1.41; Cu 1.80 1.04 -3.38; Cu -1.96 -1.13 -3.37"}, "end of the exchange": {"energy_over_the_lowest_site_eV": -1.087, "place": "in the place of the atom that it pushed out", "nearest_neighbours_A": "1 Cu at 2.39, 2 Cu at 2.50, 2 Cu at 2.52, 1 Cu at 2.54, 2 Cu at 2.60, 2 Mg at 2.63", "height_over_the_clean_slab's_outermost_atom_A": -0.65, "most_displaced_atom_of_the_slab": "Cu, by 2.41 Å, with its neighbours 1 Ru at 2.39, 2 Cu at 2.41 Å", "adatom's_Bader_charge_e": -0.81, "adatom's_Hirshfeld_moment_muB": 0.0, "change_in_the_work_function_eV": -0.09, "atoms_around_the_adatom_A": "Ru 0.00 0.00 0.00; Cu -1.30 -0.75 1.86; Cu 1.21 2.19 -0.03; Cu 2.50 -0.05 -0.03; Cu 1.24 -0.77 -2.05; Cu -0.05 1.46 -2.06; Cu -1.28 -0.74 -2.06; Cu -2.60 0.00 -0.02; Cu -1.30 -2.25 -0.02; Mg -1.29 2.14 0.83; Mg 1.20 -2.19 0.83; Cu 2.49 1.44 -2.02; Cu -0.02 -2.91 -2.02; Cu -2.53 1.44 -2.03"}, "other site 1": {"energy_over_the_lowest_site_eV": 0.045, "place": "an hcp hollow (above an atom of the second layer)", "nearest_neighbours_A": "3 Cu at 2.43", "height_over_the_clean_slab's_outermost_atom_A": 1.19, "most_displaced_atom_of_the_slab": "Mg, by 0.18 Å", "adatom's_Bader_charge_e": -0.65, "adatom's_Hirshfeld_moment_muB": 1.98, "cell's_moment_muB": 1.85, "change_in_the_work_function_eV": -0.13, "atoms_around_the_adatom_A": "Ru 0.00 0.00 0.00; Cu -1.32 0.76 -1.90; Cu 0.00 -1.52 -1.90; Cu 1.32 0.76 -1.90; Mg -2.47 -1.43 -1.01; Mg 0.00 2.86 -1.02; Mg 2.47 -1.43 -1.02; Cu 0.00 0.00 -3.90"}}, "clean_surface": {"work_function_eV": {"r²SCAN+rVV10": 3.97, "PBEsol": 3.96, "RPBE": 3.83}}, "free_atom": {"moment_muB": {"r²SCAN+rVV10": 4.0, "PBEsol": 4.0, "RPBE": 4.0}}, "notes_on_the_results": {"doubts": ["The methods give the adatom unlike spins at its lowest site, with 1.9 μB in r²SCAN+rVV10, 0.9 μB in PBEsol and 1.4 μB in RPBE."]}, "run_times": ["r²SCAN+rVV10 relaxation of a bulk metal in our DFT code (1 atoms): 8 s on 8 vCPUs (AMD EPYC).", "r²SCAN+rVV10 relaxation of a clean slab in our DFT code (64 atoms): 278 s on 16 vCPUs (AMD EPYC).", "search for sites and paths on the learned potential PET-MAD-S v1.6.0 (65 atoms): 245 s on 8 vCPUs (AMD EPYC).", "r²SCAN+rVV10 single points that steer the search in our DFT code, 9 runs (65 atoms): 78 to 269 s each on 16 vCPUs (AMD EPYC, AMD EPYC 9755, Intel Xeon, Intel Xeon Platinum 8375C).", "search for sites and paths on the learned potential PET-MAD-S v1.6.0, corrected to the DFT points so far, 7 runs (65 atoms): 285 to 461 s each on 8 vCPUs (AMD EPYC, Intel Xeon).", "r²SCAN+rVV10 points that settle a minimum, and its search for lower states, in our DFT code, 3 runs (65 atoms): 425 to 746 s each on 16 vCPUs (AMD EPYC, Intel Xeon).", "r²SCAN+rVV10 points that settle a saddle, and its search for lower states, in our DFT code, 2 runs (65 atoms): 665 to 893 s each on 16 vCPUs (Intel Xeon 6975P-C).", "r²SCAN+rVV10 single point of a clean slab, with the search for lower states, in our DFT code (64 atoms): 531 s on 16 vCPUs (Intel Xeon).", "r²SCAN+rVV10 states of a free atom in our DFT code (1 atoms): 40 s on 8 vCPUs (AMD EPYC).", "r²SCAN+rVV10 single points for the adatom's vibrations in our DFT code, 2 runs (65 atoms): 741 to 857 s each on 16 vCPUs (AMD EPYC 9755, Intel Xeon).", "PBEsol relaxation of a bulk metal in our DFT code (1 atoms): 7 s on 8 vCPUs (AMD EPYC).", "PBEsol relaxation of a clean slab in our DFT code, 2 runs (64 atoms): 27 to 180 s each on 16 vCPUs (AMD EPYC, Intel Xeon).", "PBEsol single point of a clean slab, with the search for lower states, in our DFT code (64 atoms): 233 s on 16 vCPUs (AMD EPYC).", "PBEsol states of a free atom in our DFT code (1 atoms): 14 s on 8 vCPUs (AMD EPYC).", "PBEsol points that settle a minimum, and its search for lower states, in our DFT code, 2 runs (65 atoms): 202 to 367 s each on 16 vCPUs (AMD EPYC, Intel Xeon).", "PBEsol points that settle a saddle, and its search for lower states, in our DFT code, 2 runs (65 atoms): 368 to 509 s each on 16 vCPUs (AMD EPYC, Intel Xeon).", "RPBE relaxation of a bulk metal in our DFT code (1 atoms): 6 s on 8 vCPUs (AMD EPYC).", "RPBE relaxation of a clean slab in our DFT code, 2 runs (64 atoms): 39 to 276 s each on 16 vCPUs (AMD EPYC).", "RPBE single point of a clean slab, with the search for lower states, in our DFT code (64 atoms): 265 s on 16 vCPUs (AMD EPYC).", "RPBE states of a free atom in our DFT code (1 atoms): 16 s on 8 vCPUs (AMD EPYC).", "RPBE points that settle a minimum, and its search for lower states, in our DFT code, 2 runs (65 atoms): 204 to 245 s each on 16 vCPUs (AMD EPYC).", "RPBE points that settle a saddle, and its search for lower states, in our DFT code, 2 runs (65 atoms): 401 to 663 s each on 16 vCPUs (AMD EPYC, Intel Xeon).", "r²SCAN+rVV10 points that settle a saddle, and its search for lower states, in our DFT code (65 atoms): 50 s on one H100.", "PBEsol points that settle a saddle, and its search for lower states, in our DFT code (65 atoms): 45 s on one H100.", "RPBE points that settle a saddle, and its search for lower states, in our DFT code (65 atoms): 38 s on one H100."]}